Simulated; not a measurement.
{"formula": "MnSiF6", "space_group": "P2_1/c", "property": "relaxed structure and formation energy", "method": {"name": "r²SCAN+U (U = 1.7 eV on Mn)", "program": "dft", "known_error": "On oxides and halides with a U in our tests, it missed measured formation enthalpies by 0.03 eV per atom and volumes by 1% on average. Its competing phases and elements may have used any of our builds. Put on one zero, their energies agreed within 0.13 meV per atom in nine of ten, but about one magnetic run in fifty ended in another state."}, "notes": ["A learned potential took the relaxation's first steps, and DFT finished it. No distortion of lower symmetry was looked for, except any that an order of spins or orbitals brings, so the crystal may be unstable against one.", "The hull is built from a list of measured and predicted phases of these elements, in the same method. Most of those were relaxed by a learned potential and then loosely by DFT, which in a few left the potential's cell as it was.", "The energies of the metals with a U, and of O₂, F₂ and Cl₂, each have a shift that is fitted to measured formation enthalpies.", "In our tests on fluorides of Cr and Co, the method favoured the metal's higher valence by about 0.2 eV per metal atom, which bears on the energy above the hull.", "A label such as F1 counts that element's sites, in the structure's order.", "The formation energy is relative to Mn's fitted energy, diamond Si and F₂'s fitted energy.", "In our tests on five chlorides and bromides, the gap in r²SCAN with a U was up to 1.5 eV too narrow. We have tested no fluoride, whose gap may be several eV too narrow.", "r²SCAN+U can choose the wrong magnetic order, or give one to a crystal that really has none."], "caution": "Some of these results are doubtful; see the notes after them.", "values": {"formation_energy_eV_per_atom": -3.282, "energy_above_hull_meV_per_atom": 0, "band_gap_eV": 5.66, "gap_is_direct": true, "least_direct_gap_eV": 5.66, "density_g_per_cm3": 3.33, "volume_Å3_per_atom": 12.26, "magnetic_order": "antiferromagnetic", "kind_of_order_is_decided_in_this_method": false, "net_moment_μB_per_formula_unit": 0.0, "dimensions_of_bonding": 3, "is_polar": false, "nearest_neighbours_Å": {"Si–F": 1.69, "Mn–F": 2.12}, "neighbours": {"Mn": "6 F at 2.12 Å [MnF₆ octahedron]", "Si": "6 F at 1.69 Å [SiF₆ octahedron]", "F1": "1 Si at 1.69 Å and 1 Mn at 2.12 Å (Si–F–Mn 148°)", "F2": "1 Si at 1.69 Å and 1 Mn at 2.12 Å (Si–F–Mn 148°)", "F3": "1 Si at 1.69 Å and 1 Mn at 2.12 Å (Si–F–Mn 148°)"}, "shortest_distances_of_other_pairs_Å": {"Mn–Si": 3.66}, "lowest_mixture_of_other_formulas": [{"formula": "SiF4", "space_group": "I-43m", "share_of_atoms": 0.625, "formation_energy_eV_per_atom": -3.397, "structure_is_from": "the Materials Project"}, {"formula": "MnF2", "space_group": "P4_2/mnm", "share_of_atoms": 0.375, "formation_energy_eV_per_atom": -2.953, "structure_is_from": "the Materials Project"}], "energy_above_that_mixture_meV_per_atom": -51}, "structure": {"cell": {"a": 5.069, "b": 5.28, "c": 8.896, "beta": 124.5}, "sites": [["Mn", "2a", 0, 0, 0], ["Si", "2d", 0.5, 0, 0.5], ["F", "4e", 0.1777, 0.172, 0.4492], ["F", "4e", 0.2851, 0.7306, 0.4506], ["F", "4e", 0.3819, 0.0206, 0.2802]], "relaxed_in": "r²SCAN+U (U = 1.7 eV on Mn)", "before_relaxation": {"source": "a calculated one from the Alexandria database", "space_group": "P2_1/c", "cell": {"a": 5.213, "b": 5.364, "c": 9.124, "beta": 124.7}, "sites": [["Mn", "2a", 0, 0, 0], ["Si", "2d", 0.5, 0, 0.5], ["F", "4e", 0.1922, 0.1805, 0.4562], ["F", "4e", 0.2813, 0.7368, 0.4575], ["F", "4e", 0.367, 0.0144, 0.28]]}}, "notes_on_the_results": {"notes": ["The lowest orders that were compared lie within 1 meV per magnetic atom of each other, so in this method the crystal would order only below about 10 K, if at all, unless other pairs of spins couple more strongly.", "Through its 6 F, Mn shares corners with 6 Si. Through its 6 F, Si shares corners with 6 Mn.", "Another structure of this formula, one built by analogy with a form of MnSnF₆, in space group R-3, lies 3 meV per atom below the crystal, which counts as a tie, and its volume is about 2% smaller.", "The magnetic order is undecided, since the lowest states are too close to rank with confidence.", "The gap depends on the order: in r²SCAN+U and on the same k-points, another state, with a net moment of 5.0 μB per formula unit, has a gap that is 0.33 eV narrower.", "Occupations of the d shells' natural orbitals, out of 1 for each spin, with U = 1.7 eV on Mn: Mn, majority 1.00 × 3, 0.99 × 2 and minority 0.06 × 2, 0.02 × 3.", "The band gap is direct, at Γ. The valence bands are as high at the zone-boundary point k = (0, 0, 0.5), to within 0.01 eV. Here k is in the reciprocal axes of the conventional cell."]}, "run_times": {"relaxation_and_ground_state": ["The learned potential PET-OMat, first guess at the structure, which DFT may not use (16 atoms): 9 s on 4 vCPUs (Intel Xeon).", "r²SCAN+U single point, 4 runs (16 atoms, spin-polarised): from 14 s (60 k-points, light settings) to 18 s (64 k-points, light settings) on 4 vCPUs (AMD EPYC), summing to 66 s.", "r²SCAN+U single point, 11 runs (spin-polarised): from 7 s (16 atoms, 60 k-points, light settings) to 18 s (16 atoms, 200 k-points) on 16 vCPUs (AMD EPYC), summing to 2.1 min.", "r²SCAN+U relaxation (16 atoms, 54 k-points, spin-polarised, 6 steps): 11 s on 16 vCPUs (AMD EPYC).", "r²SCAN+U single point with band energies, 2 runs (16 atoms, 200 k-points, spin-polarised): 29 s (bands at 42 k-points) and 33 s (bands at 195 k-points) on 16 vCPUs (AMD EPYC).", "Together these used 59 vCPU-minutes."]}}